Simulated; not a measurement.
{"formula": "Ti3V5O16", "space_group": "Cm", "property": "relaxed structure and formation energy", "method": {"name": "r²SCAN+U (U = 1.4 eV on Ti and 1 eV on V)", "program": "dft", "known_error": "On oxides and halides with a U in our tests, it missed measured formation enthalpies by 0.03 eV per atom and volumes by 1% on average. Its competing phases and elements may have used any of our builds. Put on one zero, their energies agreed within 0.13 meV per atom in nine of ten, but about one magnetic run in fifty ended in another state."}, "notes": ["The hull is built from a list of measured and predicted phases of these elements, in the same method. Most of those were relaxed by a learned potential and then loosely by DFT, which in a few left the potential's cell as it was.", "The energies of the metals with a U, and of O₂, F₂ and Cl₂, each have a shift that is fitted to measured formation enthalpies.", "A label such as Ti1 counts that element's sites, in the structure's order.", "The formation energy is relative to Ti's fitted energy, V's fitted energy and O₂'s fitted energy.", "In our tests on six oxides and oxyhalides of Ti or V with one d electron, the gap in r²SCAN with a U was 0.1 to 0.7 eV too narrow in three, but about 0.8 too wide in the three whose measured gaps are only 0.1 to 0.2 eV.", "r²SCAN+U can choose the wrong magnetic order, or give one to a crystal that really has none.", "A U can give moments to a compound with one d electron that really has none, as it does the metal SrVO₃, and VO₂, whose ions really pair."], "caution": "Some of these results are doubtful; see the notes after them.", "values": {"formation_energy_eV_per_atom": -2.655, "energy_above_hull_meV_per_atom": 124, "band_gap_eV": 0.72, "gap_is_direct": true, "least_direct_gap_eV": 0.72, "density_g_per_cm3": 4.14, "volume_Å3_per_atom": 10.95, "magnetic_order": "ferromagnetic", "kind_of_order_is_decided_in_this_method": true, "net_moment_μB_per_formula_unit": 5.0, "dimensions_of_bonding": 3, "is_polar": true, "nearest_neighbours_Å": {"V–O": 1.84, "Ti–O": 1.91}, "neighbours": {"Ti1 and Ti2": "6 O at 1.91 to 2.03 Å [TiO₆ octahedron, angles 76 to 103°]", "V1, V2, V3 and V4": "6 O at 1.84 to 2.00 Å [VO₆ octahedron, angles 77 to 102°]", "O1, O4, O5 and O8": "1 V at 1.89 to 1.98 Å and 2 Ti at 1.94 to 1.99 Å", "O2, O7, O11 and O12": "2 V at 1.84 to 1.99 Å and 1 Ti at 1.91 to 2.03 Å", "O3 and O6": "3 V at 1.85 to 2.00 Å", "O9 and O10": "1 Ti at 1.93 to 2.00 Å and 2 V at 1.89 to 1.97 Å"}, "shortest_distances_of_other_pairs_Å": {"Ti–V": 2.87, "V–V": 2.91, "Ti–Ti": 2.94}, "lowest_mixture_of_other_formulas": [{"formula": "VO2", "space_group": "P2_1/c", "share_of_atoms": 0.625, "formation_energy_eV_per_atom": -2.465, "structure_is_from": "our own calculations"}, {"formula": "TiO2", "space_group": "I4_1/amd", "share_of_atoms": 0.375, "formation_energy_eV_per_atom": -3.301, "structure_is_from": "the Materials Project"}], "energy_above_that_mixture_meV_per_atom": 124, "lower_form_from_a_second_start": {"space_group": "P1", "cell": {"a": 5.82, "b": 5.821, "c": 8.926, "alpha": 89.56, "beta": 89.45, "gamma": 61.25}, "sites": [["Ti", "1a", 0, 0, 0], ["Ti", "1a", 0.1613, 0.6857, 0.4986], ["Ti", "1a", 0.6946, 0.2045, 0.5016], ["V", "1a", 0.1861, 0.204, 0.2832], ["V", "1a", 0.4902, 0.0037, 0.0076], ["V", "1a", 0.4972, 0.4998, 0.7849], ["V", "1a", 0.6376, 0.7258, 0.5222], ["V", "1a", 0.9748, 0.5089, 0.011], ["O", "1a", 0.0174, 0.0297, 0.3948], ["O", "1a", 0.1614, 0.1819, 0.8973], ["O", "1a", 0.1705, 0.6682, 0.9065], ["O", "1a", 0.3061, 0.3314, 0.144], ["O", "1a", 0.3123, 0.9035, 0.1358], ["O", "1a", 0.3527, 0.3945, 0.6433], ["O", "1a", 0.3687, 0.8158, 0.6407], ["O", "1a", 0.4922, 0.0478, 0.4073], ["O", "1a", 0.4998, 0.5396, 0.3993], ["O", "1a", 0.6502, 0.6782, 0.9011], ["O", "1a", 0.6531, 0.1889, 0.9049], ["O", "1a", 0.7855, 0.3872, 0.642], ["O", "1a", 0.8237, 0.8469, 0.1088], ["O", "1a", 0.8389, 0.8725, 0.6102], ["O", "1a", 0.8799, 0.3328, 0.1365], ["O", "1a", 0.9994, 0.5205, 0.4054]]}}, "structure": {"cell": {"a": 10.065, "b": 5.903, "c": 8.844, "beta": 90.06}, "sites": [["Ti", "2a", 0, 0, 0], ["Ti", "4b", 0.0727, 0.2489, 0.4904], ["V", "2a", 0.3281, 0, 0.4883], ["V", "2a", 0.4974, 0, 0.2101], ["V", "2a", 0.8193, 0, 0.7108], ["V", "4b", 0.2522, 0.2495, 0.9837], ["O", "2a", 0.1586, 0, 0.3869], ["O", "2a", 0.1657, 0, 0.8862], ["O", "2a", 0.3439, 0, 0.095], ["O", "2a", 0.4938, 0, 0.603], ["O", "2a", 0.6345, 0, 0.3569], ["O", "2a", 0.6857, 0, 0.8599], ["O", "2a", 0.8321, 0, 0.1004], ["O", "2a", 0.989, 0, 0.5984], ["O", "4b", 0.0855, 0.2564, 0.0951], ["O", "4b", 0.2491, 0.2583, 0.5955], ["O", "4b", 0.398, 0.2876, 0.8613], ["O", "4b", 0.4197, 0.2086, 0.3596]], "relaxed_in": "r²SCAN+U (U = 1.4 eV on Ti and 1 eV on V)", "before_relaxation": {"source": "a calculated one from the Alexandria database", "space_group": "Cm", "cell": {"a": 10.184, "b": 5.963, "c": 9.03, "beta": 90.29}, "sites": [["Ti", "2a", 0, 0, 0], ["Ti", "4b", 0.0744, 0.248, 0.4959], ["V", "2a", 0.329, 0, 0.4966], ["V", "2a", 0.4976, 0, 0.2194], ["V", "2a", 0.8233, 0, 0.7196], ["V", "4b", 0.25, 0.2512, 0.9933], ["O", "2a", 0.1589, 0, 0.3931], ["O", "2a", 0.1651, 0, 0.8919], ["O", "2a", 0.3431, 0, 0.0999], ["O", "2a", 0.4972, 0, 0.6073], ["O", "2a", 0.636, 0, 0.3621], ["O", "2a", 0.686, 0, 0.8667], ["O", "2a", 0.8344, 0, 0.1056], ["O", "2a", 0.9902, 0, 0.6019], ["O", "4b", 0.0849, 0.2549, 0.1002], ["O", "4b", 0.2485, 0.2575, 0.6007], ["O", "4b", 0.399, 0.2874, 0.8662], ["O", "4b", 0.4212, 0.2102, 0.3663]]}}, "notes_on_the_results": {"notes": ["DFT took every step of the relaxation. Its relaxation looked for no distortion of lower symmetry, except any that an order of spins or orbitals brings. A separate calculation of its harmonic phonons, in the same method, gave an imaginary mode. That may mean that the crystal would distort at 0 K, but in a metal or a magnet it can also be only an error of that calculation. These values are for the structure as given.", "Through its 6 O, Ti1 shares edges with 5 V, and corners with 2 V. Through its 6 O, Ti2 shares edges with 2 Ti and 3 V, and corners with 2 V. Through its 6 O, each V shares edges with 1 to 4 Ti and 1 to 3 V, and corners with 0 to 4 Ti and 2 to 4 V (V–O–V 131 to 134°).", "Started from a learned potential's guess instead, DFT relaxes the crystal into another form, with space group P1 and 11.05 Å³ per atom, which is 6 meV per atom lower, and which the energy above the hull doesn't count. That form is ferromagnetic, with moments of up to 0.81 μB within atomic spheres.", "Neighbours in that form: Ti1, Ti2 and Ti3 have 6 O at 1.85 to 2.15 Å [TiO₆ octahedron, uneven bonds, angles 74 to 106°]. V1, V2, V3, V4 and V5 have 6 O at 1.74 to 2.12 Å [VO₆ octahedron, uneven bonds, angles 77 to 105°]. O1, O6, O9 and O14 have 2 Ti at 1.90 to 2.15 Å and 1 V at 1.79 to 1.98 Å. O2, O3, O12, O13 and O16 have 1 Ti at 1.85 to 1.94 Å and 2 V at 1.93 to 2.12 Å. O4 has 3 V (1 at 1.75, 1 at 2.07 and 1 at 2.08 Å). O5, O7 and O15 have 2 V (1 at 1.74 to 1.81 and 1 at 2.03 to 2.06 Å) and 1 Ti at 2.03 to 2.14 Å. O8 and O11 have 2 V at 1.91 to 1.96 Å and 1 Ti at 1.97 to 2.00 Å. O10 has 3 V (1 at 1.92, 1 at 1.93 and 1 at 1.97 Å). The shortest Ti–V distance is 2.86 Å, V–V 2.90 Å and Ti–Ti 2.93 Å.", "The other values and the later notes are of the crystal, and not of that form.", "The TiO₂ in the mixture lies 8 meV per atom below its usual form, which is in space group P4_2/mnm (COD 9001681).", "No other structure of this formula was found to lie lower.", "Occupations of the d shells' natural orbitals, out of 1 for each spin, with U = 1.4 eV on Ti and 1 eV on V: Ti1, majority 0.31, 0.29, 0.18 × 2, 0.16 and minority 0.31, 0.28, 0.17, 0.15 × 2; Ti2, majority 0.31, 0.30, 0.18, 0.16, 0.15 and minority 0.30, 0.29, 0.17, 0.15, 0.14; V1, majority 0.94, 0.35 × 2, 0.27, 0.20 and minority 0.30 × 2, 0.18, 0.15, 0.12; V2, majority 0.96, 0.37, 0.30, 0.25, 0.22 and minority 0.32, 0.28, 0.17, 0.15, 0.10. Other sites are left out.", "The electrons with a U may settle in several states, and this is the lowest that a search found in this cell.", "The band gap is direct, at a point near k = (0.79, 0, 0.14). Both edges of the gap belong to the majority spin. The valence bands are as high at a point near k = (0, 0.55, 0), to within 0.01 eV. The conduction bands are as low at Γ, to within 0.01 eV. Here k is in the reciprocal axes of the conventional cell."]}, "run_times": {"relaxation_and_ground_state": ["The learned potential PET-OMat, first guess at the structure, which DFT may not use (24 atoms): 14 s on 4 vCPUs (AMD EPYC).", "r²SCAN+U single point, 8 runs (24 atoms): from 18 s (24 k-points, spin-polarised, light settings) to 50 s (36 k-points, spin-polarised) on 4 vCPUs (AMD EPYC), summing to 4.0 min.", "r²SCAN+U single point, 107 runs (spin-polarised): from 12 s (24 atoms, 32 k-points, light settings) to 3.5 min (48 atoms, 96 k-points) on 16 vCPUs, summing to 74 min.", "r²SCAN+U search for the lowest filling of the orbitals, 5 runs (24 atoms, spin-polarised, light settings): from 30 s (12 k-points) to 2.5 min (16 k-points) on 4 vCPUs (AMD EPYC), summing to 7.0 min.", "r²SCAN+U relaxation, 9 runs (spin-polarised): from 28 s (24 atoms, 36 k-points, 7 steps) to 5.1 min (48 atoms, 24 k-points, 19 steps) on 16 vCPUs (AMD EPYC), summing to 14 min.", "r²SCAN+U single point with band energies, 2 runs (24 atoms, 180 k-points, spin-polarised): 52 s (bands at 46 k-points) and 78 s (bands at 145 k-points) on 16 vCPUs (AMD EPYC).", "Together these used 25 vCPU-hours."]}}